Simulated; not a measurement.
{"formula": "CdSb2", "space_group": "P4_32_12", "property": "Mössbauer parameters", "of": {"nucleus": "121Sb"}, "method": {"name": "r²SCAN+rVV10", "program": "dft", "known_error": "In our tests its isomer shifts missed 16 measured ones by 0.5 mm/s on average, and its quadrupole couplings missed 83 measured ones of various elements, three of them Sb's, by 10% in the median."}, "notes": ["The parameters are for atoms at rest. Velocities are for the γ ray of 37.13 keV. The coupling is eQVzz, for the ground level's tabulated quadrupole moment Q of −543 mb (Stone, IAEA, INDC(NDS)-0833, 2021). A site's number counts its element's sites in the structure's order.", "The isomer shift is against InSb, from the density at the nucleus by a straight line that is fitted to the measured shifts of 16 sites. In our tests that line put InSb itself at +0.47 mm/s, and not at zero. How well it ranks similar crystals hasn't been tested.", "Spin–orbit coupling is left out, which can move the gradients at and beside Sb. In our tests it moved some heavy elements' by next to nothing, and Bi's in Bi₂Se₃ by over half.", "The remaining notes are on the crystal's structure and ground state.", "Without spin–orbit coupling, a narrow gap in r²SCAN+rVV10 of a compound of Sb, Te, Hg or Tl can be too wide as well as too narrow."], "values": {"sites": {"Sb1": {"isomer_shift_mm_per_s": -0.46, "quadrupole_coupling_mm_per_s": 13.38, "Vzz_1e21_V_per_m2": -30.5, "asymmetry": 0.65, "Vzz_axis": "at 90° to its shortest bond (to Sb)"}, "Sb2": {"isomer_shift_mm_per_s": -0.32, "quadrupole_coupling_mm_per_s": 12.05, "Vzz_1e21_V_per_m2": -27.5, "asymmetry": 0.62, "Vzz_axis": "at 88° to its shortest bond (to Sb)"}}, "mean_isomer_shift_mm_per_s": -0.39}, "structure": {"cell": {"a": 6.173, "c": 22.24}, "sites": [["Cd", "8b", 0.1441, 0.3603, 0.3009], ["Sb", "8b", 0.0087, 0.0204, 0.377], ["Sb", "8b", 0.1718, 0.3098, 0.804]], "relaxed_in": "r²SCAN+rVV10", "starting_structure": "a guess, made by putting other elements into another crystal's structure, and relaxing or resizing it with learned potentials"}, "ground_state": {"method": "r²SCAN+rVV10", "program": "dft", "energy_above_hull_meV_per_atom": 37, "magnetic_order": "none"}, "notes_on_the_results": {"notes": ["By Löwdin's projections, Sb1's valence shell holds 1.75 s and 3.71 p electrons, of which the p orbital along the axis of Vzz holds 1.58 electrons, and the two across it 1.07 each on average; Sb2's valence shell holds 1.74 s and 3.69 p electrons, of which the p orbital along the axis of Vzz holds 1.55 electrons, and the two across it 1.07 each on average. These counts move charge from anions to cations, so they compare only between sites with like neighbours, and to about 0.03 electron. In our tests such counts followed large changes of a gradient, but not always those of about 10%. In a few test crystals an s electron was worth about −19 mm/s of shift, and a p electron +1.", "The remaining notes are on the crystal's structure and ground state.", "Another structure of this formula, one built by analogy with a form of CdAs₂, in space group I4_122, lies 17 meV per atom below the crystal."]}, "run_times": {"this_property": ["r²SCAN+rVV10 single point with electric field gradients (24 atoms, 50 k-points): 27 s on 16 vCPUs (AMD EPYC).", "r²SCAN+rVV10 single point (24 atoms, 50 k-points): 45 s on 16 vCPUs (AMD EPYC).", "Together these used 19 vCPU-minutes."]}}